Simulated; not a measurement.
{"formula": "NaCuCoO4", "space_group": "P2/m", "property": "a calculation that gave no result", "of": {"calculation": "the spins' linear response", "settings": {"transition": "Curie", "functional": "r2SCAN"}}, "method": {"name": "the spins' linear response, for the crystal as relaxed in r²SCAN+U (U = 2.3 eV on Co)", "program": "dft"}, "notes": ["The remaining notes are on the crystal's structure and ground state.", "r²SCAN binds monovalent Cu in oxides too weakly against divalent Cu and the metal, by about 0.1 eV for each Cu atom in our test against measurement. So it makes Cu₂O unstable against CuO and Cu, though the real one is stable.", "r²SCAN+U can choose the wrong magnetic order, or give one to a crystal that really has none."], "caution": "The crystal's structure or ground state is in some doubt; see the notes after the results.", "structure": {"cell": {"a": 4.853, "b": 2.862, "c": 5.709, "beta": 108.15}, "sites": [["Na", "1a", 0, 0, 0], ["Cu", "1f", 0, 0.5, 0.5], ["Co", "1g", 0.5, 0, 0.5], ["O", "2m", 0.2349, 0, 0.6803], ["O", "2n", 0.2727, 0.5, 0.3159]], "relaxed_in": "r²SCAN+U (U = 2.3 eV on Co)", "starting_structure": "a calculated one, made by putting other elements into a structure from the Materials Project or the Crystallography Open Database and relaxing it with the learned potential PET-OMat"}, "ground_state": {"method": "r²SCAN+U", "program": "dft", "energy_above_hull_meV_per_atom": 70, "magnetic_order": "ferromagnetic"}, "notes_on_the_results": {"notes": ["The calculation in r²SCAN gave no ordering temperature. The response leaves out the U with which the crystal was relaxed. In this calculation the order doesn't hold, since some of its spins turn over or die, so there are no values.", "The remaining notes are on the crystal's structure and ground state.", "One compound that might be among its lowest competing phases, Cu₅Co₁₉O₃₂ (structure by analogy, space group R3m, with 56 atoms in its primitive cell), went uncalculated, so the energy above the hull may be too low.", "The crystal comes out as a metal with its U, which suits insulators: a U favours moments, and an order of charges or orbitals that would open a gap can be missed."]}, "run_times": {"this_calculation": ["r²SCAN single point (7 atoms, 200 k-points, spin-polarised, light settings): 15 s on 4 vCPUs (Intel Xeon)."]}}